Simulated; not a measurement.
{"formula": "AgSbS3", "space_group": "R-3", "property": "Mössbauer parameters", "of": {"nucleus": "121Sb"}, "method": {"name": "r²SCAN+rVV10", "program": "dft", "known_error": "In our tests its isomer shifts missed 16 measured ones by 0.5 mm/s on average, and its quadrupole couplings missed 83 measured ones of various elements, three of them Sb's, by 10% in the median."}, "notes": ["The parameters are for atoms at rest. Velocities are for the γ ray of 37.13 keV. The coupling is eQVzz, for the ground level's tabulated quadrupole moment Q of −543 mb (Stone, IAEA, INDC(NDS)-0833, 2021).", "The isomer shift is against InSb, from the density at the nucleus by a straight line that is fitted to the measured shifts of 16 sites. In our tests that line put InSb itself at +0.47 mm/s, and not at zero. How well it ranks similar crystals hasn't been tested.", "Spin–orbit coupling is left out, which can move the gradients at and beside Sb. In our tests it moved some heavy elements' by next to nothing, and Bi's in Bi₂Se₃ by over half.", "The remaining notes are on the crystal's structure and ground state.", "r²SCAN+rVV10 puts Cu's and Ag's filled d levels too high, so such a compound's gap is typically 0.6 to 1.1 eV too narrow, and can close."], "values": {"sites": {"Sb": {"isomer_shift_mm_per_s": 1.95, "quadrupole_coupling_mm_per_s": 0.12, "Vzz_1e21_V_per_m2": -0.26, "asymmetry": 0, "Vzz_axis": "along c"}}}, "structure": {"cell": {"a": 6.477, "c": 18.053}, "sites": [["Ag", "6c", 0, 0, 0.0841], ["Sb", "6c", 0, 0, 0.3351], ["S", "18f", 0.0049, 0.3783, 0.9164]], "relaxed_in": "r²SCAN+rVV10", "starting_structure": "a calculated one from the Alexandria database"}, "ground_state": {"method": "r²SCAN+rVV10", "program": "dft", "energy_above_hull_meV_per_atom": 37, "magnetic_order": "none"}, "notes_on_the_results": {"notes": ["By Löwdin's projections, Sb's valence shell holds 1.43 s and 2.47 p electrons, of which the p orbital along the axis of Vzz holds 0.81 electrons, and the two across it 0.83 each on average. These counts move charge from anions to cations, so they compare only between sites with like neighbours, and to about 0.03 electron. In our tests an imbalance of under 0.2 electron followed the gradient poorly. In a few test crystals an s electron was worth about −19 mm/s of shift, and a p electron +1."]}, "run_times": {"this_property": ["r²SCAN+rVV10 single point with electric field gradients (10 atoms, 200 k-points): 14 s on 4 vCPUs (AMD EPYC).", "r²SCAN+rVV10 single point (10 atoms, 200 k-points): 33 s on 4 vCPUs (AMD EPYC).", "Together these used 3.1 vCPU-minutes."]}}